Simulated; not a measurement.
{"formula": "AuAlSe2", "space_group": "P2_1/m", "property": "plasma frequency and Fermi velocity", "method": {"name": "r²SCAN+rVV10", "program": "The DFT code and BoltzTraP2 26.3.1", "known_error": "In our tests on 28 metals, its plasma frequencies missed the measured ones by 13% in the median and were mostly too high, most of all in the magnets Fe and FeSn, at 1.7 and 2.6 times the measured."}, "notes": ["BoltzTraP2 interpolated the bands from 5694 irreducible k-points. The sums over the Fermi surface are at 300 K, without spin–orbit coupling. The plasma frequency is Drude's, unscreened. All electrons are taken to have one mean free path λ, which isn't calculated. Correlations that make electrons heavier are left out."], "caution": "Some of these results are doubtful; see the notes after them.", "structure": {"cell": {"a": 7.669, "b": 3.783, "c": 7.954, "beta": 116.75}, "sites": [["Au", "2e", 0.1064, 0.25, 0.1155], ["Al", "2e", 0.5228, 0.25, 0.85], ["Se", "2e", 0.6961, 0.25, 0.1961], ["Se", "2e", 0.6949, 0.25, 0.6704]], "relaxed_in": "r²SCAN+rVV10", "starting_structure": "a calculated one from the Alexandria database"}, "values": {"plasma_frequency_eV": 1.54, "rms_fermi_velocity_1e5_m_per_s": 6.27, "resistivity_times_mean_free_path_1e-16_ohm_m2": 134, "lowest_plasma_frequency_eV": 0.17, "highest_plasma_frequency_eV": 2.19, "resistivity_times_mean_free_path_along_best_axis_1e-16_ohm_m2": 69.0, "resistivity_times_mean_free_path_along_worst_axis_1e-16_ohm_m2": null}, "ground_state": {"method": "r²SCAN+rVV10", "program": "dft", "energy_above_hull_meV_per_atom": 90, "magnetic_order": "none"}, "notes_on_the_results": {"notes": ["The plasma frequency is 2.19 eV along b, 1.51 along [101] and 0.17 at 2° from [10−1], with a root mean square of 1.54. On their own k-mesh, these sums have 0.059 states per eV and atom at the Fermi level.", "The resistivity times λ is 69.0 × 10⁻¹⁶ Ω m² along b, 129 along [101] and 8400 at 2° from [10−1], with a harmonic mean of 134. A product of over 999 isn't given as a value, since it is only rough, and the k-mesh's noise can make it far too low.", "A plasma frequency under 0.2 eV may be mostly the k-mesh's noise.", "The remaining notes are on the crystal's structure and ground state.", "Another structure of this formula, one built by analogy with a form of AuAlTe₂, in space group Ibam, lies 89 meV per atom below the crystal."]}, "run_times": {"this_property": ["r²SCAN+rVV10 single point with band energies, 13 runs (8 atoms, 210 k-points): from 10 s (bands at 320 k-points) to 42 s (bands at 1,424 k-points) on 16 vCPUs, summing to 5.1 min.", "BoltzTraP2, band interpolation and Boltzmann transport, 4 runs (8 atoms, 2 bands): from 2 s (109 irreducible k-points) to 14 s (2,034 irreducible k-points) on 4 vCPUs (AMD EPYC), summing to 21 s.", "BoltzTraP2, band interpolation and Boltzmann transport (8 atoms, 2 bands, 5,694 irreducible k-points): 76 s on 32 vCPUs (AMD EPYC).", "Together these used 2.1 vCPU-hours."]}}